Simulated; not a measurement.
{"formula": "Tl4CaPu3O12", "space_group": "Im-3m", "property": "magnetic ground state among collinear orders", "method": {"name": "r²SCAN", "program": "dft", "known_error": "On compounds of Ce, Yb and the actinides in our tests, it told rightly whether a magnet has a net moment or is an antiferromagnet in 29 of 41, and gave moments to 30 of 43 that have no magnetic order."}, "notes": ["The moments are spins alone, and a site's is that within a sphere whose radius is about 0.4 of its atom's shortest bond.", "A label such as O1 counts that element's sites, in the structure's order.", "The values with spin–orbit coupling rest on a further run, with no atom moved and the spins started along c. All the others leave it out. A small change in an actinide's spin doesn't show that the coupling matters little.", "A partly filled 5f shell has several states in r²SCAN, and a calculation can end in one that is up to 0.1 eV per atom above the lowest, with another gap and another ranking of the magnetic orders.", "The moments on plutonium are the spins alone, without the orbital moment, which opposes the spin and is usually as large or larger. The real moments on plutonium, and their order, may be quite different, or they may vanish.", "r²SCAN puts the filled 5f levels of plutonium too high and the empty ones too low, so the real gap may be much wider than r²SCAN's, as it was by 1.5 to 2 eV in our tests of three dioxides.", "The ground state's two gaps alone don't show whether spin–orbit coupling has inverted the bands.", "With spin–orbit coupling a gap in r²SCAN is usually too narrow, unless the bands are inverted, so it needn't be nearer the real one than the gap without."], "caution": "Some of these results are doubtful; see the notes after them.", "values": {"magnetic_order": "ferromagnetic", "kind_of_order_is_decided_in_this_method": true, "net_moment_μB_per_formula_unit": 6.0, "magnetisation_T": 0.22, "site_moments_μB": {"Pu": 1.98, "O1": -0.12, "O2": -0.13}, "with_spin_orbit": {"sizes_of_spin_moments_μB": {"Pu": 1.82}, "net_spin_moment_μB_per_formula_unit": 5.64}, "without_it_on_the_same_k_points": {"sizes_of_spin_moments_μB": {"Pu": 1.98}, "net_spin_moment_μB_per_formula_unit": 6.0}, "list_of_orders": [{"order": "parallel spins", "energy_meV_per_magnetic_atom": 0}, {"order": "spins opposed in 1/6 of the Pu–Pu pairs at 4.30 Å and 1/3 at 6.08 Å", "energy_meV_per_magnetic_atom": 6.5}, {"order": "spins opposed in 1/3 of the Pu–Pu pairs at 4.30 Å and half at 6.08 Å", "energy_meV_per_magnetic_atom": 13.1}, {"order": "spins opposed in 1/3 of the Pu–Pu pairs at 4.30 Å and 2/3 at 6.08 Å", "energy_meV_per_magnetic_atom": 14.0}, {"order": "spins opposed in all of the Pu–Pu pairs at 4.30 Å and none at 6.08 Å", "energy_meV_per_magnetic_atom": 43}]}, "structure": {"cell": {"a": 8.597}, "sites": [["Tl", "8c", 0.25, 0.25, 0.25], ["Ca", "2a", 0, 0, 0], ["Pu", "6b", 0, 0.5, 0.5], ["O", "12d", 0.25, 0, 0.5], ["O", "12e", 0.2772, 0, 0]], "relaxed_in": "r²SCAN", "starting_structure": "a calculated one from the Alexandria database"}, "ground_state": {"method": "r²SCAN", "program": "dft", "energy_above_hull_meV_per_atom": 69}, "notes_on_the_results": {"notes": ["By their coarse meshes of k-points, the list's energies can be several meV off.", "The pairs that O bridges at over 140° are Pu–O–Pu at 4.30 Å (180°).", "This is the lowest state found from seven collinear starts. The list's distances and energies, per Pu, are from rougher runs with fewer k-points, on the structure relaxed from parallel spins. With the full k-points, and relaxed only where that promised a gain, the best other state of short period (spins opposed in 1/3 of the pairs at 4.30 Å and half at 6.08 Å) lies 13.2 meV per Pu higher. An order that turns over less often, as with two layers up and two down, or unevenly, as with one spin in four, lies closer to parallel spins, at +6.6 meV per Pu with the full k-points, but isn't counted as the best other state. The list leaves out further states, from +29 up."]}}